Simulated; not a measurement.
{"formula": "ZnSnAsP", "space_group": "I2_12_12_1", "property": "surface energy and band edges", "of": {"face": "(0 0 1)", "termination": "half a plane of As, with Sn at 1.46 Å beneath it as cut"}, "method": {"name": "r²SCAN on a slab, with HSE06 for the band edges that are marked so", "program": "dft", "known_error": "In our tests on ten faces, ionisation energies were on average 0.4 eV off in HSE06 and 0.8 in r²SCAN, and up to 1.1 and 1.7 too low (MgO), and seven faces' affinities 0.3 and 0.4 eV off on average, and up to 0.9 and 1.2; the surface energy is untested."}, "notes": ["The band edges are the crystal's own, and leave out the face's states in the gap.", "The cut leaves half of one plane on each side, and a face that ends in a whole plane can have very different values.", "The cut breaks 6.0 Sn–As (2.60 Å) and 6.0 Zn–As (2.46 Å) bonds per nm², for the two new faces together.", "The slab is bare and stoichiometric. A learned potential (PET-OMat) chose its cut and starting positions, from which r²SCAN relaxed it, with its middle held. A reconstruction may have been missed.", "The values leave out spin–orbit coupling."], "values": {"surface_energy_J_per_m2": 0.74, "ionisation_energy_eV": 5.14, "electron_affinity_eV": 4.38, "ionisation_energy_hse06_eV": 5.34, "electron_affinity_hse06_eV": 4.2, "gap_at_face_eV": 0.63, "empty_surface_states_below_conduction_bottom_eV": 0.12, "tensile_surface_stress_averaged_over_directions_N_per_m": 1.1, "outer_atoms_move_out_from_slab_middle_A": {"As": 0.06}}, "structure": {"cell": {"a": 5.737, "b": 5.766, "c": 11.557}, "sites": [["Zn", "4c", 0, 0.25, 0.1164], ["Sn", "4c", 0, 0.25, 0.6236], ["As", "4a", 0.779, 0, 0.25], ["P", "4b", 0.25, 0.0169, 0]], "relaxed_in": "r²SCAN", "starting_structure": "a calculated one, made by putting other elements into a structure from the Materials Project or the Crystallography Open Database and relaxing it with the learned potential PET-OMat", "slab": {"atoms": 64, "thickness_A": 23.1, "surface_cell": {"a": 5.77, "b": 11.47, "gamma": 90.0}}}, "ground_state": {"method": "r²SCAN", "program": "dft", "energy_above_hull_meV_per_atom": 5, "magnetic_order": "none"}, "notes_on_the_results": {"notes": ["Relaxing forms new As–As bonds of 2.50 Å.", "The remaining notes are on the crystal's structure and ground state.", "At its size, the gap in r²SCAN is typically 20 to 40% too narrow, by our tests, and can be under half the real one."]}, "run_times": {"this_property": ["The learned potential PET-OMat, first guess at the structure, which DFT may not use (8 atoms): 8 s on 4 vCPUs (Intel Xeon).", "The learned potential PET-OMat, screening and relaxations of candidate slabs, 4 runs (at most 128 atoms): from 44 s (1 face) to 5.2 min (14 faces) on 16 vCPUs, summing to 8.6 min.", "r²SCAN single point, 34 runs: from 14 s (24 atoms, 12 k-points, cell with vacuum) to 8.8 min (112 atoms, 24 k-points, cell with vacuum) on 16 vCPUs (AMD EPYC), summing to 57 min.", "r²SCAN single point, 7 runs: from 19 s (8 atoms, 140 k-points) to 91 s (16 atoms, 84 k-points) on 4 vCPUs (AMD EPYC), summing to 5.0 min.", "r²SCAN relaxation in a fixed cell, 11 runs (cell with vacuum): from 38 s (24 atoms, 16 k-points, 6 steps) to 2.6 min (64 atoms, 12 k-points, 8 steps) on 16 vCPUs (AMD EPYC), summing to 19 min.", "r²SCAN single point with band energies, 4 runs (64 atoms, cell with vacuum): from 1.9 min to 2.4 min (both of those: 12 k-points, bands at 17 k-points) on 16 vCPUs (AMD EPYC), summing to 8.6 min.", "r²SCAN single point with band energies, 2 runs (8 atoms, bands at 1 k-point): 9 s (75 k-points) and 10 s (5×5×5 k-mesh) on 4 vCPUs (AMD EPYC).", "HSE06 single point with band energies (8 atoms, 75 k-points, bands at 1 k-point): 19 s on 16 vCPUs (AMD EPYC).", "HSE06 single point, 4 runs (cell with vacuum): from 11 min (24 atoms, 12 k-points) to 76 min (48 atoms, 6 k-points) on 16 vCPUs (AMD EPYC), summing to 3.2 h.", "HSE06 single point (48 atoms, 6 k-points, cell with vacuum): 31 min on 32 vCPUs (AMD EPYC).", "Together these used 92 vCPU-hours.", "These runs were for 8 cuts of its faces together."]}}